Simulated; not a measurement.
{"property": "adsorption energy", "adsorbate": "SiF4", "adsorbate_name": "silicon tetrafluoride", "adsorbate_formula": "F4Si", "surface": "bare Ru(0001)", "series": ["Adsorption of the compounds SiX4 on bare Ru(0001), changing the ligands", "Adsorption of the compounds MF4 on bare Ru(0001), changing the central atom M", "Adsorption of SiF4 on the close-packed faces of bare metals, changing the metal", "Adsorption of SiF4 on the metals, nitrides and oxides that meet in selective deposition, changing the surface", "Adsorption of SiF4 on Ru(0001), changing how the surface is ended"], "definition": "The energy of the slab with one adsorbate, less those of the relaxed clean slab and the free adsorbate, so that a negative one means binding. It has no zero-point, thermal or spin–orbit term.", "method": "Plane-wave PAW DFT in our DFT code, with a dipole correction and Gaussian smearing of 0.2 eV, extrapolated to none. r²SCAN+rVV10 relaxed the slabs at a cutoff of 570 eV with a shifted 2×2 mesh, and their energies are single points with a shifted 3×3 mesh. rev-vdW-DF2 and vdW-DF2 each relaxed the lowest structure and its references again, with no search of its own (so a looser form may be lower in it) and with the slab scaled to its own lattice, at 510 eV (570 for vdW-DF2). VASP 6.6.1 repeated the main single points at 600 eV, from two starts of the spins and with a free moment. Its slabs had real-space projectors, and each of their starts began with a rough run in RPBE. The free adsorbate is in a box, at Γ with 0.01 eV of smearing. Our DFT code's cutoffs are the middle of a smooth edge, and its single points have its search for lower electronic states. The slab's runs have no spin.", "slab": "The slab was cut from the bulk crystal, with 4 atomic layers. The lowest 2 are held at the bulk's places. Its cell has 64 Ru, and one adsorbate on one side, which is 0.99 per nm².", "search": "The learned potential PET-MAD with D3 and another learned potential proposed poses from 208 starts and 48 further moves. DFT took a few steps in 10 trials, and went on to relax 4. The search was for the whole molecule, and didn't look for its reactions, whose products may lie much lower. Starts were put in contact, so a barrier may lie between the gas and a structure here.", "known_errors": "Against 16 measured energies of NH₃ and small organic molecules on Cu, Ag, Au and Pt, r²SCAN+rVV10 failed our check. It missed them by 0.22 eV on average (31% of their mean), always binding too strongly, and changes between like cases by 0.22 eV (42%). The other methods' errors in the energies were 11% in rev-vdW-DF2, 34% in vdW-DF2 and 55% in RPBE (4 cases). None of those adsorbates had F or Si. Against the RPA on its own structures, on Cu, Ru, Mo and TiN, r²SCAN+rVV10 bound molecules more strongly by 0.42 eV on average (44%, in 38 cases), and atoms and radicals by 0.45 eV (12%, in 17). rev-vdW-DF2 did so by 21% and 13%. In 70 random cases, two searches that were at least as thorough as this one differed by over 0.05 eV in five (by up to 1.2 eV, or about 50%), and in a sixth only one of them found a minimum with the molecule whole. So a lower structure is missed in a few per cent or more. In 25 cases, 1.3 to 2 times the area moved the energy by 0.02 eV on average (1%), and 0.19 at most. On ten metallic faces two more held layers moved CO's and O's energies by 0.06 eV on average (2%), and by 0.13 at most.", "adsorption_energy_eV": {"r²SCAN+rVV10": -0.35, "rev-vdW-DF2": -0.21, "vdW-DF2": -0.23, "r²SCAN+rVV10 in VASP": -0.36}, "agreement": "The 3 functionals agree on the sign. They span 0.14 eV, or 40% of r²SCAN+rVV10's value.", "in_r²SCAN+rVV10": {"geometry": {"about": "A bond here is a distance within 0.4 Å of the sum of two covalent radii, or 0.3 Å with H.", "binding": "No atom of it is within bonding distance of the surface, and it has no ordinary hydrogen bond.", "pair_that_comes_nearest_to_a_bond_ang": {"adsorbate F to surface Ru": 3.01}, "height_of_its_lowest_F_over_the_outermost_Ru_ang": 3.02, "its_most_changed_bonds_free_and_adsorbed_ang": {"Si–F": [[1.559, 1.564], [1.559, 1.564], [1.559, 1.564], [1.559, 1.559]]}, "largest_move_in_the_slab_but_for_H_ang": {"Ru": 0.01}, "shortest_distance_to_its_periodic_images_ang": 8.22}, "parts_of_the_energy_eV": {"straining_the_slab": 0.0, "straining_the_adsorbate": 0.0, "joining_the_two_in_those_shapes": -0.35}, "rVV10's_term_within_the_whole_eV": -0.25, "bader_charges_e": {"net_on_the_adsorbate's_atoms": -0.09}, "dipole_of_the_free_adsorbate_debye": 0.0, "work_function_clean_and_covered_eV": [5.15, 4.95], "d_band_centre_of_the_clean_site_from_the_fermi_level_eV": {"Ru": -1.59}, "vibrations": {"about": "Harmonic and unscaled. The slab is fixed. Modes against the surface are rough, and those under 100 cm⁻¹ aren't listed.", "free_per_cm": [1028, 1026, 1025, 790, 381, 380, 380, 260, 259], "adsorbed_per_cm": [1018, 999, 998, 776, 372, 372, 351, 254, 253], "change_of_zero_point_energy_on_adsorption_eV": 0.0}, "other_relaxed_structures": [{"binding": "Its Si is bonded to 1 Ru of the surface; 3 of its F are each bonded to 1 Ru of the surface.", "closest_bonds": ["adsorbate Si (which had bonds to 4 F) to surface Ru, 2.42 Å", "adsorbate F (which had bonds to 1 Si) to surface Ru, 2.22 Å"], "energy_from_the_same_zero_eV": -0.27}], "structure": {"about": "In Å, from the slab's nearest atom, with z along the outward normal.", "cell_ang": [[10.788, 0.0, 0.0], [-5.394, 9.343, 0.0], [0.0, 0.0, 23.0]], "adsorbate": ["Si -0.01 -1.56 3.53", "F 0.00 -1.55 5.09", "F 0.00 -0.08 3.01", "F 1.27 -2.31 3.02", "F -1.29 -2.30 3.03"], "nearest_atoms_of_the_slab": ["Ru 0.00 0.00 0.00", "Ru 1.36 -2.35 0.00", "Ru -1.36 -2.35 0.00", "Ru -2.70 -0.01 -0.01", "Ru 0.00 -4.69 -0.01", "Ru 2.70 0.00 -0.01", "Ru -1.35 2.33 -0.01", "Ru 1.35 2.33 -0.01", "Ru -4.05 -2.34 -0.01", "Ru 2.70 -4.68 -0.01"]}}, "as_the_other_functionals_relaxed_it": {"rev-vdW-DF2": {"lattice_longer_by_percent": 0.5, "distance_from_its_F_to_Ru_ang": 3.31}, "vdW-DF2": {"lattice_longer_by_percent": 3.6, "distance_from_its_F_to_Ru_ang": 3.44}}, "orbital_levels_from_the_vacuum_eV": {"about": "An empty level within 1.2 eV of the vacuum is left out.", "r²SCAN+rVV10": {"free_adsorbate": {"highest_filled": -11.15}}}, "runs_below": "They are those on the slab with its adsorbate, and any that ran out of memory. The references' had like inputs, and are left out with their warnings. The first steps were stopped after six on purpose, which our DFT code can call a failure.", "run_times": ["relaxations with a learned potential, and not DFT (69 atoms): 18 s on one shared H100.", "search for poses with the learned potential PET-MAD-S 1.6.0 and D3 (69 atoms): 1,046 s on 16 vCPUs (AMD EPYC).", "r²SCAN+rVV10 first steps from several poses in our DFT code, 3 runs (69 atoms): 457 to 898 s each on 8 vCPUs (AMD EPYC).", "r²SCAN+rVV10 relaxation in our DFT code, 2 runs (69 atoms): 255 to 318 s each on 8 vCPUs (Intel Xeon).", "r²SCAN+rVV10 forces at displaced structures, for vibrations, in our DFT code (69 atoms): 2,050 s on 8 vCPUs (Intel Xeon).", "r²SCAN+rVV10 single point in our DFT code, 2 runs (69 atoms): 406 to 632 s each on 8 vCPUs (AMD EPYC).", "rev-vdW-DF2 relaxation in our DFT code (69 atoms): 505 s on 8 vCPUs (AMD EPYC).", "rev-vdW-DF2 single point in our DFT code (69 atoms): 137 s on 8 vCPUs (AMD EPYC).", "vdW-DF2 relaxation in our DFT code (69 atoms): 473 s on 8 vCPUs (AMD EPYC).", "vdW-DF2 single point in our DFT code (69 atoms): 142 s on 8 vCPUs (AMD EPYC)."]}